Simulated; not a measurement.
{"formula": "NiPd3Si4", "space_group": "P2_1/m", "property": "shifts of the vibrations at Γ with pressure", "method": {"name": "harmonic modes at Γ, from force constants by perturbation theory in r²SCAN, in cells with 2% less and more volume, with the shape and atoms relaxed", "program": "The DFT code, with our own scripts for the modes and their slopes", "known_error": "In our only test on a metal, Sb, the slope was nearly twice the measured one, while in 14 insulators without moments, half of 62 measured slopes, all under 10 cm⁻¹ per GPa, were met within 0.4."}, "notes": ["A Grüneisen parameter is −d ln ν/d ln V, and a slope is that times the frequency over the bulk modulus, both at zero pressure and 0 K.", "In our tests, two codes' Grüneisen parameters differed by up to 0.15 for lines above 170 cm⁻¹, and mostly by up to 0.4 for those from 90 to 150, and none under 90 was compared. For a line near 90 cm⁻¹ that pressure softens fast, they were −5.9 and −4.4.", "The cell's angles change too, so the axes' changes needn't add up to the volume's.", "The k-points can move a metal's low modes far: in our tests a denser mesh raised one by half in one metal, and made a large imaginary one real in another."], "caution": "Some of these results are doubtful; see the notes after them.", "structure": {"cell": {"a": 5.471, "b": 3.431, "c": 12.009, "beta": 90.19}, "sites": [["Ni", "2e", 0.0029, 0.25, 0.1501], ["Pd", "2e", 0.0065, 0.25, 0.6601], ["Pd", "2e", 0.501, 0.25, 0.0936], ["Pd", "2e", 0.5048, 0.25, 0.5995], ["Si", "2e", 0.1565, 0.25, 0.9619], ["Si", "2e", 0.1767, 0.25, 0.463], ["Si", "2e", 0.6821, 0.25, 0.2787], ["Si", "2e", 0.6971, 0.25, 0.7975]], "relaxed_in": "r²SCAN", "starting_structure": "an ordered model of a disordered alloy, made by putting other elements into a structure from the Materials Project or the Crystallography Open Database and relaxing it with the learned potential PET-OMat"}, "values": {"highest_mode_slope_cm-1_per_GPa": 3.7, "highest_mode_gruneisen_parameter": 1.49, "least_gruneisen_parameter_of_modes_from_50_cm-1": 1.3, "modes": [{"frequency_cm-1": 74, "symmetry": "Au", "allowed_in": "infrared", "gruneisen_parameter": 1.3, "slope_cm-1_per_GPa": 0.6, "kinetic_energy_and_motion": "Pd 81%, Si 16%"}, {"frequency_cm-1": 77, "symmetry": "Bg", "allowed_in": "Raman", "gruneisen_parameter": 1.7, "slope_cm-1_per_GPa": 0.8, "kinetic_energy_and_motion": "Pd 75%, Si 16%"}, {"frequency_cm-1": 93, "symmetry": "Ag", "allowed_in": "Raman", "gruneisen_parameter": 1.5, "slope_cm-1_per_GPa": 0.8, "kinetic_energy_and_motion": "Pd 75%"}, {"frequency_cm-1": 94, "symmetry": "Bu", "allowed_in": "infrared", "gruneisen_parameter": 1.5, "slope_cm-1_per_GPa": 0.8, "kinetic_energy_and_motion": "Pd 77%"}, {"frequency_cm-1": 101, "symmetry": "Au", "allowed_in": "infrared", "gruneisen_parameter": 2.7, "slope_cm-1_per_GPa": 1.7, "kinetic_energy_and_motion": "Pd 90%"}, {"frequency_cm-1": 117, "symmetry": "Bg", "allowed_in": "Raman", "gruneisen_parameter": 2.9, "slope_cm-1_per_GPa": 2.1, "kinetic_energy_and_motion": "Pd 95%"}, {"frequency_cm-1": 120, "symmetry": "Au", "allowed_in": "infrared", "gruneisen_parameter": 3.3, "slope_cm-1_per_GPa": 2.4, "kinetic_energy_and_motion": "Ni 51%, Pd 31%, Si 18%"}, {"frequency_cm-1": 125, "symmetry": "Bg", "allowed_in": "Raman", "gruneisen_parameter": 2.4, "slope_cm-1_per_GPa": 1.8, "kinetic_energy_and_motion": "Pd 83%, Si 15%"}, {"frequency_cm-1": 128, "symmetry": "Bu", "allowed_in": "infrared", "gruneisen_parameter": 2.0, "slope_cm-1_per_GPa": 1.5, "kinetic_energy_and_motion": "Pd 88%"}, {"frequency_cm-1": 131, "symmetry": "Ag", "allowed_in": "Raman", "gruneisen_parameter": 1.8, "slope_cm-1_per_GPa": 1.4, "kinetic_energy_and_motion": "Pd 87%"}, {"frequency_cm-1": 141, "symmetry": "Bu", "allowed_in": "infrared", "gruneisen_parameter": 1.8, "slope_cm-1_per_GPa": 1.6, "kinetic_energy_and_motion": "Pd 87%"}, {"frequency_cm-1": 141, "symmetry": "Ag", "allowed_in": "Raman", "gruneisen_parameter": 1.9, "slope_cm-1_per_GPa": 1.6, "kinetic_energy_and_motion": "Pd 87%"}, {"frequency_cm-1": 146, "symmetry": "Bg", "allowed_in": "Raman", "gruneisen_parameter": 2.9, "slope_cm-1_per_GPa": 2.5, "kinetic_energy_and_motion": "Ni 76%"}, {"frequency_cm-1": 148, "symmetry": "Ag", "allowed_in": "Raman", "gruneisen_parameter": 2.2, "slope_cm-1_per_GPa": 1.9, "kinetic_energy_and_motion": "Pd 85%"}, {"frequency_cm-1": 160, "symmetry": "Bu", "allowed_in": "infrared", "gruneisen_parameter": 1.9, "slope_cm-1_per_GPa": 1.9, "kinetic_energy_and_motion": "Ni 49%, Pd 31%, Si 20%"}, {"frequency_cm-1": 178, "symmetry": "Ag", "allowed_in": "Raman", "gruneisen_parameter": 1.52, "slope_cm-1_per_GPa": 1.6, "kinetic_energy_and_motion": "Si 39%, Pd 32%, Ni 29%"}, {"frequency_cm-1": 182, "symmetry": "Bu", "allowed_in": "infrared", "gruneisen_parameter": 1.63, "slope_cm-1_per_GPa": 1.8, "kinetic_energy_and_motion": "Si 52%, Pd 25%, Ni 23%"}, {"frequency_cm-1": 187, "symmetry": "Ag", "allowed_in": "Raman", "gruneisen_parameter": 2.1, "slope_cm-1_per_GPa": 2.4, "kinetic_energy_and_motion": "Pd 86%"}, {"frequency_cm-1": 201, "symmetry": "Bu", "allowed_in": "infrared", "gruneisen_parameter": 1.37, "slope_cm-1_per_GPa": 1.7, "kinetic_energy_and_motion": "Pd 75%, Si 18%"}, {"frequency_cm-1": 205, "symmetry": "Ag", "allowed_in": "Raman", "gruneisen_parameter": 1.35, "slope_cm-1_per_GPa": 1.7, "kinetic_energy_and_motion": "Pd 80%"}, {"frequency_cm-1": 210, "symmetry": "Ag", "allowed_in": "Raman", "gruneisen_parameter": 1.81, "slope_cm-1_per_GPa": 2.3, "kinetic_energy_and_motion": "Ni 79%"}, {"frequency_cm-1": 230, "symmetry": "Bu", "allowed_in": "infrared", "gruneisen_parameter": 2.5, "slope_cm-1_per_GPa": 3.5, "kinetic_energy_and_motion": "Si 44%, Ni 39%, Pd 17%; stretches Ni–Si and Pd–Si"}, {"frequency_cm-1": 230, "symmetry": "Ag", "allowed_in": "Raman", "gruneisen_parameter": 2.52, "slope_cm-1_per_GPa": 3.5, "kinetic_energy_and_motion": "Si 58%, Ni 28%; stretches Ni–Si and Pd–Si"}, {"frequency_cm-1": 249, "symmetry": "Bu", "allowed_in": "infrared", "gruneisen_parameter": 2.12, "slope_cm-1_per_GPa": 3.2, "kinetic_energy_and_motion": "Si 73%; stretches Pd–Si"}, {"frequency_cm-1": 252, "symmetry": "Bu", "allowed_in": "infrared", "gruneisen_parameter": 2.11, "slope_cm-1_per_GPa": 3.2, "kinetic_energy_and_motion": "Si 75%, Pd 19%; stretches Pd–Si"}, {"frequency_cm-1": 258, "symmetry": "Au", "allowed_in": "infrared", "gruneisen_parameter": 1.68, "slope_cm-1_per_GPa": 2.6, "kinetic_energy_and_motion": "Si 90%; stretches Pd–Si"}, {"frequency_cm-1": 267, "symmetry": "Au", "allowed_in": "infrared", "gruneisen_parameter": 2.07, "slope_cm-1_per_GPa": 3.3, "kinetic_energy_and_motion": "Si 86%; stretches Pd–Si"}, {"frequency_cm-1": 268, "symmetry": "Bg", "allowed_in": "Raman", "gruneisen_parameter": 2.24, "slope_cm-1_per_GPa": 3.6, "kinetic_energy_and_motion": "Si 85%; stretches Pd–Si"}, {"frequency_cm-1": 272, "symmetry": "Bg", "allowed_in": "Raman", "gruneisen_parameter": 2.23, "slope_cm-1_per_GPa": 3.6, "kinetic_energy_and_motion": "Si 95%; stretches Pd–Si"}, {"frequency_cm-1": 273, "symmetry": "Au", "allowed_in": "infrared", "gruneisen_parameter": 1.91, "slope_cm-1_per_GPa": 3.1, "kinetic_energy_and_motion": "Si 80%, Ni 19%; stretches Ni–Si and Pd–Si"}, {"frequency_cm-1": 276, "symmetry": "Ag", "allowed_in": "Raman", "gruneisen_parameter": 2.36, "slope_cm-1_per_GPa": 3.9, "kinetic_energy_and_motion": "Si 93%; stretches Pd–Si"}, {"frequency_cm-1": 288, "symmetry": "Au", "allowed_in": "infrared", "gruneisen_parameter": 1.95, "slope_cm-1_per_GPa": 3.4, "kinetic_energy_and_motion": "Si 84%; stretches Pd–Si and Ni–Si"}, {"frequency_cm-1": 289, "symmetry": "Bg", "allowed_in": "Raman", "gruneisen_parameter": 1.91, "slope_cm-1_per_GPa": 3.3, "kinetic_energy_and_motion": "Si 83%; stretches Pd–Si and Ni–Si"}, {"frequency_cm-1": 290, "symmetry": "Ag", "allowed_in": "Raman", "gruneisen_parameter": 1.92, "slope_cm-1_per_GPa": 3.3, "kinetic_energy_and_motion": "Si 96%; stretches Ni–Si and Pd–Si"}, {"frequency_cm-1": 301, "symmetry": "Bu", "allowed_in": "infrared", "gruneisen_parameter": 2.16, "slope_cm-1_per_GPa": 3.9, "kinetic_energy_and_motion": "Si 89%; stretches Pd–Si"}, {"frequency_cm-1": 303, "symmetry": "Ag", "allowed_in": "Raman", "gruneisen_parameter": 2.17, "slope_cm-1_per_GPa": 4.0, "kinetic_energy_and_motion": "Si 84%; stretches Pd–Si"}, {"frequency_cm-1": 312, "symmetry": "Bg", "allowed_in": "Raman", "gruneisen_parameter": 2.18, "slope_cm-1_per_GPa": 4.1, "kinetic_energy_and_motion": "Si 89%; stretches Ni–Si and Pd–Si"}, {"frequency_cm-1": 331, "symmetry": "Ag", "allowed_in": "Raman", "gruneisen_parameter": 1.73, "slope_cm-1_per_GPa": 3.4, "kinetic_energy_and_motion": "Si 90%; stretches Pd–Si"}, {"frequency_cm-1": 336, "symmetry": "Bu", "allowed_in": "infrared", "gruneisen_parameter": 1.62, "slope_cm-1_per_GPa": 3.3, "kinetic_energy_and_motion": "Si 81%; stretches Pd–Si and Ni–Si"}, {"frequency_cm-1": 340, "symmetry": "Ag", "allowed_in": "Raman", "gruneisen_parameter": 1.77, "slope_cm-1_per_GPa": 3.6, "kinetic_energy_and_motion": "Si 90%; stretches Pd–Si"}, {"frequency_cm-1": 349, "symmetry": "Bu", "allowed_in": "infrared", "gruneisen_parameter": 1.49, "slope_cm-1_per_GPa": 3.1, "kinetic_energy_and_motion": "Si 92%; stretches Ni–Si and Pd–Si"}, {"frequency_cm-1": 352, "symmetry": "Bu", "allowed_in": "infrared", "gruneisen_parameter": 1.65, "slope_cm-1_per_GPa": 3.5, "kinetic_energy_and_motion": "Si 86%; stretches Pd–Si"}, {"frequency_cm-1": 374, "symmetry": "Ag", "allowed_in": "Raman", "gruneisen_parameter": 1.51, "slope_cm-1_per_GPa": 3.4, "kinetic_energy_and_motion": "Si 96%; stretches Pd–Si"}, {"frequency_cm-1": 397, "symmetry": "Bu", "allowed_in": "infrared", "gruneisen_parameter": 1.48, "slope_cm-1_per_GPa": 3.5, "kinetic_energy_and_motion": "Si 95%; stretches Pd–Si"}, {"frequency_cm-1": 409, "symmetry": "Ag", "allowed_in": "Raman", "gruneisen_parameter": 1.49, "slope_cm-1_per_GPa": 3.7, "kinetic_energy_and_motion": "Si 93%; stretches Pd–Si"}], "bulk_modulus_GPa": 166, "percent_change_of_axes_for_1_percent_of_volume": {"a": 0.3, "b": 0.42, "c": 0.28}}, "ground_state": {"method": "r²SCAN", "program": "dft", "energy_above_hull_meV_per_atom": 37, "magnetic_order": "none"}, "notes_on_the_results": {"notes": ["If it's really a metal, free electrons largely hide the infrared lines.", "A separate calculation of its harmonic spectrum, by frozen waves, found no imaginary mode at its own wavevectors."]}, "run_times": {"this_property": ["r²SCAN relaxation in a fixed cell, 9 runs (16 atoms, 396 k-points): from 21 s (2 steps) to 45 s (4 steps) on 16 vCPUs (AMD EPYC), summing to 4.9 min.", "r²SCAN DFPT Γ-point phonons with their ground state, 3 runs (16 atoms, 396 k-points): 71 min to 3.2 h each on 16 vCPUs, summing to 5.7 h.", "Together these used 92 vCPU-hours."]}}